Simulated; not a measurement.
{"series": "dissociative adsorption, as the face changes (reaction: SiH₃CH₃(g) → SiH₂CH₃* + H*; crystal: Si; cover of the other sites: none)", "what_changes": "the face", "about": "These values are gathered from the members' own records, and the series may have further members that aren't given here. A pair of members is compared in the methods that have both. The methods disagree on it if two put it in opposite orders, each by more than any stated margin, and it's otherwise too close to tell if one is within that margin. Signs are counted likewise. A percentage is null where the mean size is within the margin. Agreement between methods doesn't show that they're right.", "quantities": [{"quantity": "the barrier from the lowest earlier minimum on the surface to the saddle, in eV"}, {"quantity": "the largest rise on the whole way from the reactants to the products, any desorption included, in eV"}, {"quantity": "the saddle's energy from the gas, in eV"}, {"quantity": "the adsorption energy, in eV", "methods_and_checks": ["Plane-wave PAW DFT on slabs in the DFT code, with no zero-point terms. A learned potential proposed the structures, r²SCAN+rVV10 converged them, and any other method is a single point on those. This sort of step missed our check against measurements. Against 3 measured activation energies of hydrides' and HCl's sticking on Si(001) and Ge(001), with zero-point terms added and the lowest of our mechanisms for each, r²SCAN+rVV10 was off by 0.33 eV on average (98% of their mean size), and too low in each. On the same structures the error was 0.26 eV (77%) in HSE06-D3(BJ), 0.21 eV (62%) in rev-vdW-DF2, 0.19 eV (57%) in RPBE. An apparent activation energy of sticking is only a rough measure of the saddle's energy from the gas. RPBE has no dispersion term, so can put a state that dispersion binds, as it does a large adsorbed molecule, far too high. The methods' agreement is therefore also counted without it."], "members": [{"member": "(001)-2×1 in a cell of four dimers, at the two atoms of one dimer (bare Si and bare Si)", "r²SCAN+rVV10": -0.61, "HSE06-D3(BJ)": -0.73, "rev-vdW-DF2": -0.55, "RPBE": 0.08}, {"member": "(001)-2×1 with rebonded SB steps, at two neighbouring rebonded atoms at a step's foot (bare Si and bare Si)", "note": "Its own record lists a doubt.", "r²SCAN+rVV10": -0.69, "HSE06-D3(BJ)": -0.84, "rev-vdW-DF2": -0.63, "RPBE": -0.03}, {"member": "(001)-2×1, at the two atoms of one dimer (bare Si and bare Si)", "r²SCAN+rVV10": -0.61, "HSE06-D3(BJ)": -0.73, "rev-vdW-DF2": -0.56, "RPBE": 0.07}, {"member": "(111)-2×2 with adatoms, at an adatom and the nearest rest atom (bare Si and bare Si)", "r²SCAN+rVV10": -0.31, "HSE06-D3(BJ)": -0.45, "rev-vdW-DF2": -0.34, "RPBE": 0.12}], "agreement": {"margin": 0.03, "all methods but RPBE": {"on_each_member's_sign": {"agree": 4, "disagree": 0}, "on_each_pair's_order": {"agree": 5, "disagree": 0, "too_close_to_tell": 1}}, "all methods": {"on_each_member's_sign": {"agree": 0, "disagree": 3, "too_close_to_tell": 1}, "on_each_pair's_order": {"agree": 5, "disagree": 0, "too_close_to_tell": 1}}, "HSE06-D3(BJ) against r²SCAN+rVV10": {"on_each_member's_sign": {"agree": 4, "disagree": 0}, "on_each_pair's_order": {"agree": 5, "disagree": 0, "too_close_to_tell": 1}, "mean_difference": -0.133, "mean_absolute_difference_as_percent_of_the_mean_size": 23.9, "mean_absolute_difference_in_changes_between_members_as_percent_of_their_mean_size": 9.6}, "rev-vdW-DF2 against r²SCAN+rVV10": {"on_each_member's_sign": {"agree": 4, "disagree": 0}, "on_each_pair's_order": {"agree": 5, "disagree": 0, "too_close_to_tell": 1}, "mean_difference": 0.035, "mean_absolute_difference_as_percent_of_the_mean_size": 9.0, "mean_absolute_difference_in_changes_between_members_as_percent_of_their_mean_size": 24.6}, "RPBE against r²SCAN+rVV10": {"on_each_member's_sign": {"agree": 0, "disagree": 3, "too_close_to_tell": 1}, "on_each_pair's_order": {"agree": 5, "disagree": 0, "too_close_to_tell": 1}, "mean_difference": 0.615, "mean_absolute_difference_as_percent_of_the_mean_size": 110.8, "mean_absolute_difference_in_changes_between_members_as_percent_of_their_mean_size": 70.2}}}, {"quantity": "the reaction energy, in eV", "methods_and_checks": ["Plane-wave PAW DFT on slabs in the DFT code, with no zero-point terms. A learned potential proposed the structures, r²SCAN+rVV10 converged them, and any other method is a single point on those. This sort of step missed our check against measurements. Against 3 measured activation energies of hydrides' and HCl's sticking on Si(001) and Ge(001), with zero-point terms added and the lowest of our mechanisms for each, r²SCAN+rVV10 was off by 0.33 eV on average (98% of their mean size), and too low in each. On the same structures the error was 0.26 eV (77%) in HSE06-D3(BJ), 0.21 eV (62%) in rev-vdW-DF2, 0.19 eV (57%) in RPBE. An apparent activation energy of sticking is only a rough measure of the saddle's energy from the gas. RPBE has no dispersion term, so can put a state that dispersion binds, as it does a large adsorbed molecule, far too high. The methods' agreement is therefore also counted without it."], "members": [{"member": "(001)-2×1 in a cell of four dimers, at the two atoms of one dimer (bare Si and bare Si)", "r²SCAN+rVV10": -2.35, "HSE06-D3(BJ)": -2.43, "rev-vdW-DF2": -2.13, "RPBE": -1.66}, {"member": "(001)-2×1 with rebonded SB steps, at two neighbouring rebonded atoms at a step's foot (bare Si and bare Si)", "note": "Its own record lists a doubt.", "r²SCAN+rVV10": -2.58, "HSE06-D3(BJ)": -2.69, "rev-vdW-DF2": -2.31, "RPBE": -1.78}, {"member": "(001)-2×1, at the two atoms of one dimer (bare Si and bare Si)", "r²SCAN+rVV10": -2.34, "HSE06-D3(BJ)": -2.41, "rev-vdW-DF2": -2.12, "RPBE": -1.67}, {"member": "(111)-2×2 with adatoms, at an adatom and the nearest rest atom (bare Si and bare Si)", "r²SCAN+rVV10": -1.98, "HSE06-D3(BJ)": -2.22, "rev-vdW-DF2": -1.77, "RPBE": -1.28}], "agreement": {"margin": 0.03, "all methods but RPBE": {"on_each_member's_sign": {"agree": 4, "disagree": 0}, "on_each_pair's_order": {"agree": 5, "disagree": 0, "too_close_to_tell": 1}}, "all methods": {"on_each_member's_sign": {"agree": 4, "disagree": 0}, "on_each_pair's_order": {"agree": 5, "disagree": 0, "too_close_to_tell": 1}}, "HSE06-D3(BJ) against r²SCAN+rVV10": {"on_each_member's_sign": {"agree": 4, "disagree": 0}, "on_each_pair's_order": {"agree": 5, "disagree": 0, "too_close_to_tell": 1}, "mean_difference": -0.125, "mean_absolute_difference_as_percent_of_the_mean_size": 5.4, "mean_absolute_difference_in_changes_between_members_as_percent_of_their_mean_size": 29.8}, "rev-vdW-DF2 against r²SCAN+rVV10": {"on_each_member's_sign": {"agree": 4, "disagree": 0}, "on_each_pair's_order": {"agree": 5, "disagree": 0, "too_close_to_tell": 1}, "mean_difference": 0.23, "mean_absolute_difference_as_percent_of_the_mean_size": 9.9, "mean_absolute_difference_in_changes_between_members_as_percent_of_their_mean_size": 9.9}, "RPBE against r²SCAN+rVV10": {"on_each_member's_sign": {"agree": 4, "disagree": 0}, "on_each_pair's_order": {"agree": 5, "disagree": 0, "too_close_to_tell": 1}, "mean_difference": 0.715, "mean_absolute_difference_as_percent_of_the_mean_size": 30.9, "mean_absolute_difference_in_changes_between_members_as_percent_of_their_mean_size": 22.1}}}]}